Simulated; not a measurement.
{"formula": "PbNiIO6", "space_group": "P312", "property": "effective masses", "method": {"name": "r²SCAN without spin–orbit coupling or phonons, as the bare bands' conductivity masses, averaged over each edge's carriers at 300 K", "program": "The DFT code and BoltzTraP2 26.3.1", "known_error": "We have no test on magnets, whose masses depend strongly on the functional."}, "notes": ["A carrier's mass is the harmonic mean over directions.", "The distance to the next band is the least at one k-point, among the states within 0.1 eV of the edge.", "The masses are averaged over magnetic domains.", "A density-of-states mass is that of one band with both spins which would hold as many carriers.", "Spin–orbit coupling on its heavy atoms can change the masses markedly.", "The moments are held in their order, which a real crystal may have lost at 300 K. Another order, even of nearly the same energy, can halve or double a heavy mass.", "Coordinates of k are in the reciprocal axes of the conventional cell.", "The remaining notes are on the crystal's structure and ground state.", "r²SCAN can choose the wrong magnetic order, or give one to a crystal that really has none."], "caution": "Some of these results are doubtful; see the notes after them.", "structure": {"cell": {"a": 5.096, "c": 5.434}, "sites": [["Pb", "1a", 0, 0, 0], ["Ni", "1d", "1/3", "2/3", 0.5], ["I", "1f", "2/3", "1/3", 0.5], ["O", "6l", 0.3814, 0.0087, 0.6968]], "relaxed_in": "r²SCAN", "starting_structure": "a calculated one from the Alexandria database"}, "values": {"electron_mass_mₑ": 2.1, "electron_masses_by_direction_mₑ": {"in the ab plane": 2.0, "along c": 2.2}, "electron_density_of_states_mass_mₑ": 3.1, "effective_density_of_conduction_states_at_300_K_per_cm3": 1.3e+20, "conduction_bottom_at": "near k = (0.33, 0, 0)", "distance_to_the_next_conduction_band_of_its_spin_eV": 2.08, "distance_to_the_conduction_bottom_of_the_other_spin_eV": 0.88, "hole_mass_mₑ": 1.7, "hole_masses_by_direction_mₑ": {"in the ab plane": 1.9, "along c": 1.4}, "hole_density_of_states_mass_mₑ": 1.7, "effective_density_of_valence_states_at_300_K_per_cm3": 5.5e+19, "valence_top_at": "near k = (0.23, −0.11, 0.44)", "distance_to_the_next_valence_band_of_its_spin_eV": 0.46, "distance_to_the_valence_top_of_the_other_spin_eV": 0.48}, "ground_state": {"method": "r²SCAN", "program": "dft", "energy_above_hull_meV_per_atom": 0, "magnetic_order": "ferromagnetic"}, "notes_on_the_results": {"notes": ["HSE06 puts the valence top at M, so the holes' masses may differ from these.", "The gap of these bands, 0.50 eV, is well under HSE06's, 1.70, but HSE06 can overstate the gaps of such compounds, so either may be the nearer.", "The real crystal may be a metal, without these band edges.", "The remaining notes are on the crystal's structure and ground state.", "A distortion to a lower symmetry strains the crystal by up to 2.2% and shifts atoms by up to 0.08 Å, which is averaged out in the structure that is given.", "Without a U, the gap in r²SCAN of a compound with moments on an open d shell can be several times too narrow."]}, "run_times": {"this_property": ["r²SCAN single point with band energies, 6 runs (9 atoms, 300 k-points, spin-polarised): from 16 s (bands at 2 k-points) to 49 s (bands at 320 k-points) on 16 vCPUs (Intel Xeon), summing to 3.2 min.", "BoltzTraP2, band interpolation and Boltzmann transport (9 atoms, 4 bands, 649 irreducible k-points): 10 s on 4 vCPUs (Intel Xeon).", "Together these used 52 vCPU-minutes."]}}